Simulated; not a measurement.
{"formula": "Cr3NiIr4", "space_group": "I4/mmm", "property": "Bader charges", "method": {"name": "r²SCAN, with Bader's analysis of the density", "program": "our DFT code", "known_error": "In our tests on over 100 crystals, our DFT code's and VASP's mean charges of an element differed by 0.01 e in the median, and by about 0.3 e at most, in perchlorates, where our DFT code's match a calculation with all the electrons."}, "notes": ["Sites are numbered by element in the order of the structure's list, and are given only where an element's atoms differ by 0.05 e or more.", "A Bader charge is not an oxidation state: in a salt it's usually smaller, and in an alloy it also counts how the atoms share the space.", "Our own script averages the atoms' charges, and gives any maximum of the density on a bond between two like atoms of a non-metal or metalloid to those atoms.", "Electrons between the atoms, as in an electride, count as an atom's unless the density has a maximum there.", "The values leave out spin–orbit coupling.", "The remaining notes are on the crystal's structure and ground state.", "r²SCAN puts the magnetic metals Cr, Fe and Co too low in energy beside many of their compounds, so one that has been made can seem unstable, most of all where that element is among its competing phases.", "r²SCAN can give a metal moments that are too large, or that the real one lacks, and can choose the wrong order.", "r²SCAN's large moments on Cr made several metals' volumes over 5% too large in our tests."], "structure": {"cell": {"a": 3.8, "c": 14.676}, "sites": [["Cr", "2a", 0, 0, 0], ["Cr", "4e", 0, 0, 0.2507], ["Ni", "2b", 0, 0, 0.5], ["Ir", "8g", 0, 0.5, 0.1227]], "relaxed_in": "r²SCAN", "starting_structure": "a calculated one from the Alexandria database"}, "values": {"mean_charges_e": {"Cr": 0.99, "Ni": 0.14, "Ir": -0.78}, "charges_of_unlike_sites_e": {"Cr1": 1.06, "Cr2": 0.96}, "mean_basin_volumes_Å3": {"Cr": 9.3, "Ni": 10.2, "Ir": 17.0}}, "ground_state": {"method": "r²SCAN", "program": "our DFT code", "energy_above_hull_meV_per_atom": 26, "magnetic_order": "antiferromagnetic"}, "run_times": {"this_property": ["Our DFT code, r²SCAN single point with Bader charges (16 atoms, 400 k-points, spin-polarised): 28 s on 16 vCPUs (AMD EPYC)."]}}